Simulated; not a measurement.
{"formula": "Sr2CaWO6", "space_group": "P2_1/c", "property": "relaxed structure and ground state", "method": {"name": "rVV10", "program": "VASP 6.6.1", "in_general": "The crystal is relaxed with density functional theory in VASP, a plane-wave PAW code, using rVV10, a nonlocal van der Waals functional, with spin. DFT starts from a learned potential's guess (PET-MAD or PET-OMat) where that lies near the starting structure, and from the starting structure too where the guess goes far. A few collinear magnetic orders are tried wherever a moment survives, and the relaxation keeps the starting symmetry unless such an order lowers it. All this is at 0 K, for perfectly ordered crystals, without zero-point energy, spin–orbit coupling or a Hubbard U. VASP gives the energies, forces and stresses, and our own optimiser moves the atoms and the cell, with the stress corrected for the finite cutoff."}, "values": {"volume_Å3_per_atom": 14.21, "density_g_per_cm3": 5.79, "formation_energy_eV_per_atom": -3.044, "band_gap_eV": 3.07, "least_direct_gap_eV": 3.12, "magnetic_order": "none"}, "structure": {"cell": {"a": 5.804, "b": 5.928, "c": 10.101, "beta": 125.17}, "sites": [["Sr", "4e", 0.2393, 0.0432, 0.7485], ["Ca", "2a", 0, 0, 0], ["W", "2d", 0.5, 0, 0.5], ["O", "4e", 0.1884, 0.1873, 0.4591], ["O", "4e", 0.2683, 0.7303, 0.4511], ["O", "4e", 0.3572, 0.0284, 0.2722]], "relaxed_in": "rVV10", "starting_structure": "a measured one from the Crystallography Open Database", "before_relaxation": {"space_group": "P2_1/c", "cell": {"a": 5.8, "b": 5.813, "c": 10.047, "beta": 125.23}, "sites": [["Sr", "4e", 0.2488, 0.0358, 0.7498], ["Ca", "2a", 0, 0, 0], ["W", "2d", 0.5, 0, 0.5], ["O", "4e", 0.181, 0.169, 0.458], ["O", "4e", 0.299, 0.717, 0.46], ["O", "4e", 0.355, 0.018, 0.276]]}}, "measured": ["Measured at 293 K: a = 5.800 Å, b = 5.813 Å, c = 10.047 Å and β = 125.23° (Madariaga et al., Acta Crystallographica B, 2010; COD 2104688). The relaxed volume is 2.7% larger. In the measured cell, the relaxed fractional coordinates put every atom within 0.17 Å of its measured place."], "notes_on_the_results": {"notes": ["Relaxed Sr₂CaWO₆: space group P2_1/c, 20 atoms in the primitive cell, 14.21 Å³ per atom, 5.79 g/cm³", "Neighbours: Sr has 8 O at 2.51 to 2.94 Å [2 more O at 3.37 to 3.44 Å]. Ca has 6 O (4 at 2.31 and 2 at 2.33 Å) [CaO₆ octahedron]. W has 6 O (4 at 1.95 and 2 at 1.96 Å) [WO₆ octahedron]. O1 has 1 W at 1.95 Å, 1 Ca at 2.31 Å and 3 Sr (1 at 2.54, 1 at 2.81 and 1 at 2.89 Å). O2 has 1 W at 1.96 Å, 1 Ca at 2.33 Å and 3 Sr (1 at 2.54, 1 at 2.78 and 1 at 2.94 Å). O3 has 1 W at 1.95 Å, 1 Ca at 2.31 Å and 2 Sr at 2.51 and 2.61 Å. The shortest Sr–Ca distance is 3.40 Å and Sr–W 3.41 Å.", "DFT ends in this structure both from the starting structure and from a learned potential's guess.", "Formation energy: −3.044 eV per atom, from fcc Sr (space group Fm-3m), fcc Ca (space group Fm-3m), bcc W (space group Im-3m) and O₂ molecules.", "Magnetism: no moments survive from a start with parallel spins.", "Band gap (rVV10): 3.07 eV, indirect, from a point near k = (0.03, 0.37, 0.26) to Γ. The least direct gap is 3.12 eV, at Γ. Here k is in the reciprocal axes of the conventional cell."]}, "run_times": {"this_calculation": ["VASP, rVV10 single point, 3 runs (20 atoms): from 2.3 min to 10 min (both of those: 24 k-points, spin-polarised, light settings) on 32 vCPUs (AMD EPYC), summing to 16 min.", "The learned potential PET-OMat, finite-difference Hessian to precondition DFT's relaxation, 2 runs (20 atoms): 11 s each on 4 vCPUs (AMD EPYC).", "VASP, rVV10 relaxation, 2 runs (20 atoms): 2.9 min (24 k-points, 3 steps) and 4.2 min (12 k-points, 7 steps) on 32 vCPUs.", "VASP, rVV10 single point with band energies (20 atoms, 36 k-points, bands at 154 k-points): 12 min on 32 vCPUs (AMD EPYC).", "Together these used 19 vCPU-hours."]}}